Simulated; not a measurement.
{"formula": "C9H11AlO2Se", "space_group": "P-1", "property": "orbital make-up of the electronic states", "method": {"name": "r²SCAN+rVV10, with Löwdin's projections of the states", "program": "our DFT code", "known_error": "In our tests on 61 crystals, our DFT code and VASP agreed within 0.05 eV on a centre and 1 point on a share nine times in ten, but another choice of orbitals often changes a share by 10 to 60% of itself, and typically moves a centre by 0.1 eV, or by 0.3 for an early metal's d and 0.7 for a metal's p."}, "notes": ["Our DFT code projects the states on free atoms' orbitals, made orthogonal by Löwdin's method, and our own script averages over energy, so counts and shares are approximate.", "A shell's centre is the mean energy of the middle 80% of its filled states, over all its element's atoms, and its marks are the means around their 10% and 90% points. Its count includes its share of the bonds, so a formally empty shell has one too.", "Energies are from the valence-band top, and states are counted down to −12 eV. A shell may have gaps between its marks, so its centre is a mean and needn't be a level. Weight in a distant band can pull a mark far out, and the centre too.", "The shares of the highest filled and the lowest empty state are means over any states that are degenerate with them. Those within 0.3 eV can differ, since a flatter band nearby can outweigh that state.", "The rest of the states lies in shells that aren't named, such as most elements' outer s, or in no orbital, as between the atoms.", "These states are calculated without spin–orbit coupling, which would split Se 4p.", "The remaining notes are on the crystal's structure and ground state.", "In a crystal of molecules, the gap in r²SCAN+rVV10 was typically 35 to 45% narrower than by G₀W₀ in our tests."], "caution": "Some of these results are doubtful; see the notes after them.", "structure": {"cell": {"a": 7.13, "b": 8.011, "c": 9.633, "alpha": 100.35, "beta": 90.86, "gamma": 109.13}, "sites": [["Al", "2i", 0.2138, 0.1096, 0.3618], ["H", "2i", 0.0133, -0.0158, 0.1172], ["H", "2i", 0.0387, 0.6972, 0.0563], ["H", "2i", 0.0818, 0.2196, 0.1581], ["H", "2i", 0.1181, 0.9138, 0.7611], ["H", "2i", 0.3209, 0.8236, 0.9169], ["H", "2i", 0.4286, 0.5694, 0.3323], ["H", "2i", 0.2922, 0.3135, 0.8123], ["H", "2i", 0.3441, 0.182, 1.0179], ["H", "2i", 0.4274, 0.8207, 0.5391], ["H", "2i", 0.4284, 0.7001, 0.6753], ["H", "2i", 0.4631, 0.9324, 0.717], ["C", "2i", 0.0168, 0.2504, 0.5811], ["C", "2i", 0.0305, 0.0981, 0.2039], ["C", "2i", 0.1863, 0.6984, 0.0863], ["C", "2i", 0.2176, 0.6286, 0.2036], ["C", "2i", 0.3449, 0.7681, 0.0075], ["C", "2i", 0.4051, 0.624, 0.241], ["C", "2i", 0.5007, 0.1712, 0.3575], ["C", "2i", 0.4378, 0.3082, 0.8399], ["C", "2i", 0.4673, 0.2356, 0.9557], ["O", "2i", 0.1209, 0.8959, 0.4214], ["O", "2i", 0.1691, 0.2689, 0.5119], ["Se", "2i", 0.0047, 0.4697, 0.6908]], "relaxed_in": "r²SCAN+rVV10", "starting_structure": "a measured one from the Crystallography Open Database"}, "values": {"filled_shells": {"Al 3p": {"electrons_per_atom": 1.0, "centre_eV": -4.79, "lower_mark_eV": -11.1, "upper_mark_eV": -0.3}, "H 1s": {"electrons_per_atom": 0.8, "centre_eV": -5.48, "lower_mark_eV": -11.2, "upper_mark_eV": -2.7}, "C 2p": {"electrons_per_atom": 2.9, "centre_eV": -3.85, "lower_mark_eV": -8.3, "upper_mark_eV": -0.7}, "O 2p": {"electrons_per_atom": 4.7, "centre_eV": -4.87, "lower_mark_eV": -9.3, "upper_mark_eV": -1.8}, "Se 4p": {"electrons_per_atom": 3.8, "centre_eV": -2.12, "lower_mark_eV": -6.5, "upper_mark_eV": -0.2}}, "shares_within_0.3_eV_of_the_valence_band_top_percent": {"C 2p": 46, "Se 4p": 34, "Al 3p": 7, "O 2p": 6, "H 1s": 3, "the rest": 4}, "shares_within_0.3_eV_of_the_conduction_band_bottom_percent": {"C 2p": 70, "O 2p": 9, "Se 4p": 7, "Al 3p": 2, "H 1s": 1, "the rest": 11}, "shares_of_the_highest_filled_state_percent": {"Se 4p": 48, "C 2p": 36, "O 2p": 6, "Al 3p": 4, "H 1s": 2, "the rest": 4}, "shares_of_the_lowest_empty_state_percent": {"C 2p": 75, "Se 4p": 6, "O 2p": 5, "Al 3p": 2, "H 1s": 1, "the rest": 12}}, "ground_state": {"method": "r²SCAN+rVV10", "program": "our DFT code", "energy_above_hull_meV_per_atom": 284, "magnetic_order": "none"}, "notes_on_the_results": {"notes": ["What a shell has below the lowest energy that is counted, as in the 2s bands of N, O and F, is left out, so its count can be short. That limit may run through a band here, so the marks and centres of Al 3p and H 1s may depend on it.", "The remaining notes are on the crystal's structure and ground state.", "The crystal's relaxation moved far from the starting structure.", "Its volume ends 7% smaller than in the measured structure from which it began. The calculation leaves out thermal and zero-point expansion."]}, "run_times": {"this_property": ["Our DFT code, r²SCAN+rVV10 single point with density of states (48 atoms, 48 k-points, 432-point k-mesh for the density of states): 94 s on 16 vCPUs (AMD EPYC)."]}}